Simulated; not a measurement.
{"formula": "Cu2Cr3NbS8", "space_group": "C2", "property": "lattice thermal conductivity", "of": {"temperature_K": 300}, "method": {"name": "harmonic phonons by finite displacements in r²SCAN", "program": "Our DFT code for the forces and phonopy 4.13 for the interpolation, with our own scripts for the force constants and sums", "known_error": "In our tests of r²SCAN, 11 of 136 crystals with a measured structure had an imaginary mode, and in 7 crystals whose lowest mode was at 20i to 73i cm⁻¹, VASP's lay within 9 cm⁻¹ of it."}, "notes": ["The electrons are smeared by 0.15 eV, which weakens any anomaly that comes from the Fermi surface.", "The k-points can move a metal's low modes far: in our tests a denser mesh raised one by half in one metal, and made a large imaginary one real in another.", "Wavevectors q are in the reciprocal axes of the conventional cell.", "The remaining notes are on the crystal's structure and ground state.", "r²SCAN can give a metal moments that are too large, or that the real one lacks, and can choose the wrong order."], "caution": "Some of these results are doubtful; see the notes after them.", "structure": {"cell": {"a": 11.997, "b": 7.093, "c": 6.973, "beta": 124.09}, "sites": [["Cu", "4c", 0.1265, 0, 0.8746], ["Cr", "2a", 0, 0.4903, 0], ["Cr", "4c", 0.2497, 0.7416, 0.5016], ["Nb", "2b", 0, 0.5104, 0.5], ["S", "4c", 0.004, 0.7371, 0.2479], ["S", "4c", 0.0089, 0.2551, 0.2563], ["S", "4c", 0.241, 0.4936, 0.259], ["S", "4c", 0.2469, 0.4896, 0.7336]], "relaxed_in": "r²SCAN", "starting_structure": "a calculated one from the Materials Project"}, "values": {"conductivity_W_per_m_K": null}, "ground_state": {"method": "r²SCAN", "program": "our DFT code", "energy_above_hull_meV_per_atom": 0, "magnetic_order": "antiferromagnetic"}, "notes_on_the_results": {"notes": ["No conductivity was calculated, since the Boltzmann equation needs every phonon to be real.", "The imaginary modes weren't calculated again with more k-points, although too few can make one where the bands are steep.", "There are imaginary modes at 3 of the 6 wavevectors that were calculated. The lowest calculated mode is 67i cm⁻¹ at q = (1/2, 1/2, 0). It has 66% of its kinetic energy on Nb, 17% on S and 15% on Cu. Nb moves furthest. So in r²SCAN the crystal would distort at 0 K, but that functional can invent such a mode in a magnetic metal. In our test it gave a stable ferromagnet (hcp Co) a mode of about 250i cm⁻¹ in two codes, where PBEsol has a real one at 266 cm⁻¹.", "The remaining notes are on the crystal's structure and ground state.", "The ground state's bands, in r²SCAN, touch or overlap only slightly, and that functional can close a real gap."]}, "run_times": {"this_property": ["Our DFT code, r²SCAN single point, 193 runs (spin-polarised): from 97 s (28 atoms, 96 k-points) to 9.7 min (56 atoms, 48 k-points) on 16 vCPUs (Intel Xeon), summing to 14 h.", "phonopy, phonon spectrum and thermal properties from given force constants (14 atoms): 2 s on 4 vCPUs (AMD EPYC).", "phonopy, phonon density of states from given force constants (14 atoms): 2 s on 4 vCPUs (AMD EPYC).", "Together these used 222 vCPU-hours."]}}